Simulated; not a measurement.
{"material": "VNi₂ on Ge(110)", "family": "metallic compounds on silicon and germanium", "design": {"semiconductor": "Ge", "face": "(110)", "contact": "VNi2"}, "name": "VNi₂ on Ge(110)", "semiconductor": "Ge", "semiconductor_face": "(110)", "contact": "VNi2", "contact_structure": "relaxed from COD 1523674", "contact_space_group": "Immm", "spin": "none, so any magnetic order is left out", "terminating_element": null, "segregated_element": null, "method": "Periodic cells of alternating semiconductor and contact, each with two interfaces and its own orientation of the contact, which takes the strain. The learned potential PET-MAD chose each cell's endings and arrangement. Our DFT code then relaxed all but the semiconductor's middle in r²SCAN (PAW, 480 eV). A barrier joins r²SCAN's Fermi level to the bulk's HSE06 band edges through the electrostatic potential in that middle, with spin–orbit coupling in the valence edge. It and the interface energy are means of the cell's two interfaces. The interface energy is against the bulk semiconductor and the strained contact, whose strain energy is the learned potential's, at the chemical potentials given, which are in the middle of any range that is left free, and against the pure element for any added atoms. That with no reservoir has each cell at the potentials that favour it least, of those that the two crystals allow. A relaxation has settled once its forces are under 0.12 eV/Å and the next step promises under 0.03 eV, or once they are under 0.35 eV/Å and two steps have gained under 0.03 eV.", "check_against_measurements": {"summary": "This method failed its comparison with measurements on such contacts. Against published barriers of 12 compound contacts on Si and Ge, half of them sputtered nitrides and most with one reading, it was 0.30 eV off (root mean square). The difference between two contacts was 0.36 eV off, which is worse than the 0.26 eV of predicting none, and had the right sign in only 7 of 18 pairs that differ by 0.2 eV or more. Three of the nitrides, including the worst miss, had an amorphous layer at the interface, which the calculation lacks, but it fails without them too. SiGe and interface energies are unchecked. So these values are this method's, and aren't known to be a real contact's.", "properties": {}}, "known_limit": "In the comparison with measurements, six of the seven contacts on Ge whose electron barriers were calculated under 0.35 eV measure 0.49 to 0.60 eV. So a low calculated electron barrier on Ge, or a high one for holes, is probably not a real contact's.", "notes": ["every interface is clean and at 0 K; the search lets the outer 3 to 4 Å of each crystal mix, which for a reactive metal can take up most or all of the contact, as that may be only 11 Å thick", "the search is short and can miss the lowest arrangement, and the barriers have no image lowering or band bending", "the k-mesh is shifted to leave out the zone's centre, so states at a band's very edge aren't sampled; a negative barrier means that the Fermi level lies in the band, and its size is rough", "VASP supplied the band edges' small steps from the k-mesh to the true extrema, and the spin–orbit shift"], "caution": "Some of these results are doubtful; see the notes after them.", "electron_barrier_eV": 0.57, "hole_barrier_eV": 0.08, "hse06_band_gap_eV": 0.65, "interface_energy_J_per_m2": 0.74, "interface_energy_with_no_reservoir_J_per_m2": 0.98, "values_are": "means over the cells", "cells_without_a_result": 0, "barrier_standard_error_eV": 0.1, "barrier_standard_error_is": "from the 0.14 eV by which such a contact's cells usually scatter", "chemical_potentials_against_the_elements_eV": {"Ge": 0.0, "V": -0.34, "Ni": -0.17}, "cells": [{"contact_face": "(001)", "contact_strains_percent": [-1.7, -1.7], "area_angstrom2": 68.3, "formula": "Ge84Ni59V24", "electron_barrier_eV": 0.53, "hole_barrier_eV": 0.12, "interface_energy_J_per_m2": 0.61, "k_mesh": [4, 4, 1], "largest_force_eV_per_angstrom": 0.073, "relaxation_settled": true, "thickest_mixed_layer_angstrom": 1.5, "contact_atoms": 83, "contact_atoms_over_3.6_angstrom_from_the_semiconductors": 42, "structure_from_the_learned_potential": {"lattice_angstrom": [[4.013, 5.676, 0.0], [-8.027, 5.676, 0.0], [4.706, -0.423, 40.315]], "species": ["V", "V", "V", "V", "V", "V", "V", "V", "Ni", "Ni", "Ni", "Ni", "Ni", "Ni", "Ge", "Ge", "Ge", "Ge", "Ni", "Ni", "Ni", "Ni", "Ni", "Ge", "Ge", "Ge", "Ge", "Ge", "Ge", "Ge", "Ge", "Ge", "Ge", "Ge", "Ge", "Ge", "Ge", "Ge", "Ge", "Ge", "Ge", "Ge", "Ge", "Ge", "Ge", "Ge", "Ge", "Ge", "Ge", "Ge", "Ge", "Ge", "Ge", "Ge", "Ge", "Ge", "Ge", "Ge", "Ge", "Ge", "Ge", "Ge", "Ge", "Ge", "Ge", "Ge", "Ge", "Ge", "Ge", "Ge", "Ge", "Ge", "Ge", "Ge", "Ge", "Ge", "Ge", "Ge", "Ge", "Ge", "Ge", "Ge", "Ge", "Ge", "Ge", "Ge", "Ge", "Ge", "Ge", "Ge", "Ge", "Ge", "Ge", "Ge", "Ge", "Ge", "Ge", "Ni", "Ni", "Ge", "Ge", "Ge", "Ge", "Ni", "Ni", "Ge", "Ni", "Ge", "Ni", "Ni", "Ni", "Ni", "Ni", "Ni", "Ni", "Ni", "Ni", "Ni", "Ni", "V", "V", "V", "V", "V", "V", "V", "V", "Ni", "Ni", "Ni", "Ni", "Ni", "Ni", "Ni", "Ni", "Ni", "Ni", "Ni", "Ni", "Ni", "Ni", "Ni", "Ni", "V", "V", "V", "V", "V", "V", "V", "V", "Ni", "Ni", "Ni", "Ni", "Ni", "Ni", "Ni", "Ni", "Ni", "Ni", "Ni", "Ni", "Ni", "Ni", "Ni", "Ni"], "cartesian_positions_angstrom": [[-4.848, 5.548, -14.974], [-2.862, 8.38, -14.92], [-2.85, 4.108, -14.899], [1.124, 5.521, -14.899], [-4.892, 9.786, -14.888], [-0.856, 2.735, -14.875], [-6.859, 6.973, -14.864], [-0.849, 6.975, -14.855], [1.144, 7.645, -13.626], [-2.862, 10.497, -13.604], [1.134, 3.398, -13.594], [-2.879, 6.246, -13.585], [-4.855, 7.717, -13.535], [-4.831, 3.467, -13.537], [-0.873, 0.59, -13.346], [-0.925, 4.872, -13.283], [-4.929, 5.605, -12.416], [-2.878, 8.397, -12.265], [1.12, 5.518, -12.234], [-0.866, 7.053, -12.154], [-6.909, 6.888, -12.172], [-4.753, 9.861, -12.136], [-0.968, 2.753, -12.141], [-3.281, 3.191, -11.666], [1.251, 3.364, -11.257], [-4.101, 11.118, -10.239], [0.142, 5.934, -10.127], [-2.119, 7.113, -10.112], [-1.746, 1.604, -10.093], [-3.951, 5.48, -10.055], [-6.061, 6.867, -9.877], [0.008, 4.369, -8.108], [-4.037, 9.921, -8.055], [-2.047, 8.482, -8.054], [1.962, 2.846, -8.022], [-1.939, 2.871, -7.999], [-4.014, 4.174, -7.984], [-2.007, 7.095, -6.02], [-6.02, 7.095, -6.02], [2.007, 7.095, -6.02], [-4.013, 5.676, -6.02], [-8.027, 5.676, -6.02], [0.0, 5.676, -6.02], [-4.013, 4.257, -4.013], [-4.013, 9.932, -4.013], [0.0, 4.257, -4.013], [-2.007, 8.514, -4.013], [-6.02, 8.514, -4.013], [-2.007, 2.838, -4.013], [-2.007, 7.095, -2.007], [-6.02, 7.095, -2.007], [2.007, 7.095, -2.007], [-4.013, 5.676, -2.007], [-8.027, 5.676, -2.007], [0.0, 5.676, -2.007], [-4.013, 4.257, 0.0], [-4.013, 9.932, 0.0], [0.0, 4.257, 0.0], [-2.007, 8.514, 0.0], [-6.02, 8.514, 0.0], [-2.007, 2.838, 0.0], [-2.007, 7.095, 2.007], [-6.02, 7.095, 2.007], [2.007, 7.095, 2.007], [-4.013, 5.676, 2.007], [-8.027, 5.676, 2.007], [0.0, 5.676, 2.007], [-4.013, 4.257, 4.013], [-4.013, 9.932, 4.013], [0.0, 4.257, 4.013], [-2.007, 8.514, 4.013], [-6.02, 8.514, 4.013], [-2.007, 2.838, 4.013], [-2.007, 7.095, 6.02], [-6.02, 7.095, 6.02], [2.007, 7.095, 6.02], [-4.013, 5.676, 6.02], [-8.027, 5.676, 6.02], [0.0, 5.676, 6.02], [-4.04, 9.903, 8.004], [-1.991, 8.526, 8.024], [-3.999, 4.281, 8.035], [1.982, 2.806, 8.036], [-2.002, 2.851, 8.052], [0.006, 4.277, 8.075], [3.92, 5.662, 9.982], [-1.931, 7.084, 10.014], [-6.085, 7.006, 10.013], [-3.957, 5.717, 10.037], [-2.028, 1.477, 10.109], [0.032, 5.644, 10.15], [-4.126, 9.752, 11.83], [-1.929, 8.664, 11.876], [1.777, 2.789, 11.963], [-3.833, 4.29, 12.036], [0.112, 4.634, 12.477], [-2.131, 2.223, 12.509], [-1.995, 4.253, 13.694], [1.602, 6.001, 13.952], [-4.077, 5.737, 14.123], [-6.239, 7.294, 14.149], [-4.388, 10.331, 14.182], [-1.964, 8.444, 14.299], [-6.205, 5.092, 15.176], [-4.161, 7.986, 15.195], [-0.226, 5.096, 15.207], [-0.197, 0.987, 15.259], [-2.167, 2.326, 15.273], [1.772, 3.738, 15.281], [-2.179, 6.413, 15.286], [-4.103, 3.704, 15.312], [-0.174, 7.223, 16.514], [1.845, 5.845, 16.546], [-6.204, 7.274, 16.575], [-0.174, 3.023, 16.589], [-4.174, 10.095, 16.585], [-2.176, 4.397, 16.602], [-4.202, 5.83, 16.606], [-2.163, 8.654, 16.612], [-4.184, 7.961, 17.843], [-6.191, 5.124, 17.846], [1.844, 3.706, 17.848], [-0.165, 0.869, 17.852], [-4.183, 3.704, 17.868], [-2.187, 6.535, 17.872], [-0.16, 5.134, 17.912], [-2.181, 2.271, 17.929], [-0.175, 7.253, 19.128], [-2.175, 4.414, 19.135], [-2.173, 8.668, 19.124], [-4.184, 5.832, 19.132], [-4.18, 10.088, 19.116], [-6.188, 7.254, 19.112], [1.843, 5.828, 19.124], [-0.163, 2.996, 19.129], [-2.177, 6.542, 20.381], [-4.182, 3.706, 20.38], [-4.181, 7.96, 20.367], [-6.187, 5.124, 20.367], [1.844, 3.703, 20.374], [-0.164, 0.864, 20.368], [-0.165, 5.124, 20.381], [-2.174, 2.283, 20.384], [-4.182, 5.834, 21.661], [-2.177, 8.668, 21.646], [-6.184, 7.249, 21.639], [-4.177, 10.086, 21.646], [-0.164, 2.989, 21.644], [1.846, 5.83, 21.647], [-2.176, 4.413, 21.65], [-0.17, 7.254, 21.651], [-2.176, 6.537, 22.931], [-4.18, 3.709, 22.926], [-4.182, 7.958, 22.923], [-6.181, 5.121, 22.918], [1.84, 3.7, 22.929], [-0.158, 0.865, 22.916], [-0.164, 5.119, 22.909], [-2.171, 2.288, 22.92], [-4.181, 5.838, 24.203], [-2.177, 8.663, 24.172], [-6.184, 7.243, 24.172], [-4.175, 10.092, 24.162], [-0.162, 2.981, 24.178], [1.857, 5.837, 24.161], [-2.176, 4.414, 24.178], [-0.168, 7.258, 24.172]]}, "structure_relaxed_in_r2scan": {"lattice_angstrom": [[4.013, 5.676, 0.0], [-8.027, 5.676, 0.0], [4.704, -0.394, 40.32]], "species": ["V", "V", "V", "V", "V", "V", "V", "V", "Ni", "Ni", "Ni", "Ni", "Ni", "Ni", "Ge", "Ge", "Ge", "Ge", "Ni", "Ni", "Ni", "Ni", "Ni", "Ge", "Ge", "Ge", "Ge", "Ge", "Ge", "Ge", "Ge", "Ge", "Ge", "Ge", "Ge", "Ge", "Ge", "Ge", "Ge", "Ge", "Ge", "Ge", "Ge", "Ge", "Ge", "Ge", "Ge", "Ge", "Ge", "Ge", "Ge", "Ge", "Ge", "Ge", "Ge", "Ge", "Ge", "Ge", "Ge", "Ge", "Ge", "Ge", "Ge", "Ge", "Ge", "Ge", "Ge", "Ge", "Ge", "Ge", "Ge", "Ge", "Ge", "Ge", "Ge", "Ge", "Ge", "Ge", "Ge", "Ge", "Ge", "Ge", "Ge", "Ge", "Ge", "Ge", "Ge", "Ge", "Ge", "Ge", "Ge", "Ge", "Ge", "Ge", "Ge", "Ge", "Ge", "Ni", "Ni", "Ge", "Ge", "Ge", "Ge", "Ni", "Ni", "Ge", "Ni", "Ge", "Ni", "Ni", "Ni", "Ni", "Ni", "Ni", "Ni", "Ni", "Ni", "Ni", "Ni", "V", "V", "V", "V", "V", "V", "V", "V", "Ni", "Ni", "Ni", "Ni", "Ni", "Ni", "Ni", "Ni", "Ni", "Ni", "Ni", "Ni", "Ni", "Ni", "Ni", "Ni", "V", "V", "V", "V", "V", "V", "V", "V", "Ni", "Ni", "Ni", "Ni", "Ni", "Ni", "Ni", "Ni", "Ni", "Ni", "Ni", "Ni", "Ni", "Ni", "Ni", "Ni"], "cartesian_positions_angstrom": [[-4.826, 5.497, -14.946], [-2.872, 8.366, -14.915], [-2.872, 4.098, -14.853], [1.156, 5.493, -14.898], [-4.885, 9.77, -14.864], [-0.88, 2.716, -14.868], [-6.863, 6.929, -14.86], [-0.852, 6.925, -14.876], [1.13, 7.612, -13.644], [-2.835, 10.47, -13.574], [1.139, 3.35, -13.58], [-2.865, 6.265, -13.594], [-4.872, 7.676, -13.528], [-4.852, 3.387, -13.567], [-0.86, 0.58, -13.335], [-0.918, 4.851, -13.288], [-4.862, 5.528, -12.378], [-2.903, 8.364, -12.24], [1.116, 5.512, -12.239], [-0.869, 7.007, -12.119], [-6.887, 6.851, -12.145], [-4.771, 9.844, -12.136], [-0.988, 2.725, -12.132], [-3.299, 3.129, -11.668], [1.207, 3.373, -11.236], [-4.103, 11.105, -10.221], [0.156, 5.956, -10.12], [-2.146, 7.148, -10.098], [-1.71, 1.594, -10.059], [-3.999, 5.559, -10.015], [-6.094, 6.897, -9.851], [-0.001, 4.396, -8.097], [-4.011, 9.914, -8.039], [-2.024, 8.485, -8.033], [1.959, 2.874, -8.008], [-1.939, 2.888, -7.994], [-4.009, 4.183, -7.986], [-2.007, 7.095, -6.02], [-6.02, 7.095, -6.02], [2.007, 7.095, -6.02], [-4.013, 5.676, -6.02], [-8.027, 5.676, -6.02], [0.0, 5.676, -6.02], [-4.013, 4.257, -4.013], [-4.013, 9.932, -4.013], [0.0, 4.257, -4.013], [-2.007, 8.514, -4.013], [-6.02, 8.514, -4.013], [-2.007, 2.838, -4.013], [-2.007, 7.095, -2.007], [-6.02, 7.095, -2.007], [2.007, 7.095, -2.007], [-4.013, 5.676, -2.007], [-8.027, 5.676, -2.007], [0.0, 5.676, -2.007], [-4.013, 4.257, 0.0], [-4.013, 9.932, 0.0], [0.0, 4.257, 0.0], [-2.007, 8.514, 0.0], [-6.02, 8.514, 0.0], [-2.007, 2.838, 0.0], [-2.007, 7.095, 2.007], [-6.02, 7.095, 2.007], [2.007, 7.095, 2.007], [-4.013, 5.676, 2.007], [-8.027, 5.676, 2.007], [0.0, 5.676, 2.007], [-4.013, 4.257, 4.013], [-4.013, 9.932, 4.013], [0.0, 4.257, 4.013], [-2.007, 8.514, 4.013], [-6.02, 8.514, 4.013], [-2.007, 2.838, 4.013], [-2.007, 7.095, 6.02], [-6.02, 7.095, 6.02], [2.007, 7.095, 6.02], [-4.013, 5.676, 6.02], [-8.027, 5.676, 6.02], [0.0, 5.676, 6.02], [-4.043, 9.897, 7.994], [-1.996, 8.536, 8.014], [-4.006, 4.286, 8.024], [1.982, 2.8, 8.034], [-2.01, 2.862, 8.044], [0.009, 4.271, 8.074], [3.927, 5.651, 9.96], [-1.948, 7.112, 9.997], [-6.086, 7.007, 10.011], [-3.956, 5.72, 10.013], [-2.026, 1.462, 10.075], [0.006, 5.664, 10.134], [-4.162, 9.756, 11.821], [-1.944, 8.694, 11.867], [1.738, 2.806, 11.95], [-3.842, 4.281, 11.993], [0.086, 4.654, 12.457], [-2.194, 2.246, 12.471], [-1.983, 4.253, 13.696], [1.618, 5.985, 13.909], [-4.094, 5.738, 14.089], [-6.216, 7.281, 14.134], [-4.357, 10.303, 14.188], [-1.962, 8.44, 14.291], [-6.194, 5.078, 15.191], [-4.151, 7.981, 15.214], [-0.212, 5.085, 15.176], [-0.179, 0.968, 15.265], [-2.147, 2.316, 15.226], [1.784, 3.728, 15.275], [-2.19, 6.403, 15.276], [-4.096, 3.707, 15.306], [-0.17, 7.223, 16.474], [1.851, 5.839, 16.517], [-6.189, 7.265, 16.563], [-0.164, 3.014, 16.568], [-4.173, 10.088, 16.59], [-2.171, 4.389, 16.566], [-4.191, 5.825, 16.599], [-2.159, 8.656, 16.611], [-4.171, 7.954, 17.857], [-6.189, 5.118, 17.86], [1.845, 3.693, 17.83], [-0.153, 0.872, 17.834], [-4.181, 3.702, 17.846], [-2.182, 6.533, 17.848], [-0.154, 5.139, 17.889], [-2.176, 2.261, 17.898], [-0.17, 7.25, 19.104], [-2.17, 4.408, 19.108], [-2.17, 8.667, 19.119], [-4.179, 5.824, 19.127], [-4.183, 10.086, 19.111], [-6.186, 7.253, 19.108], [1.841, 5.826, 19.1], [-0.168, 2.997, 19.11], [-2.174, 6.545, 20.376], [-4.184, 3.7, 20.378], [-4.179, 7.959, 20.373], [-6.188, 5.121, 20.374], [1.841, 3.697, 20.368], [-0.163, 0.863, 20.362], [-0.165, 5.122, 20.363], [-2.175, 2.28, 20.366], [-4.174, 5.827, 21.654], [-2.177, 8.668, 21.651], [-6.18, 7.249, 21.638], [-4.186, 10.091, 21.647], [-0.173, 2.995, 21.636], [1.844, 5.824, 21.644], [-2.179, 4.414, 21.646], [-0.16, 7.246, 21.65], [-2.165, 6.543, 22.937], [-4.184, 3.699, 22.94], [-4.18, 7.959, 22.932], [-6.183, 5.117, 22.93], [1.828, 3.695, 22.939], [-0.157, 0.871, 22.915], [-0.168, 5.117, 22.916], [-2.172, 2.286, 22.921], [-4.17, 5.842, 24.191], [-2.178, 8.656, 24.198], [-6.181, 7.247, 24.178], [-4.181, 10.088, 24.167], [-0.173, 2.977, 24.187], [1.85, 5.844, 24.158], [-2.175, 4.412, 24.186], [-0.172, 7.251, 24.199]]}}, {"contact_face": "(011)", "contact_strains_percent": [0.9, -3.6], "area_angstrom2": 91.1, "formula": "Ge102Ni89V36", "electron_barrier_eV": 0.61, "hole_barrier_eV": 0.04, "interface_energy_J_per_m2": 0.87, "rough_electron_barriers_at_the_semiconductors_upper_and_lower_faces_from_the_field_in_its_middle_eV": [0.51, 0.71], "k_mesh": [4, 2, 1], "largest_force_eV_per_angstrom": 0.051, "relaxation_settled": true, "thickest_mixed_layer_angstrom": 2.2, "contact_atoms": 125, "contact_atoms_over_3.6_angstrom_from_the_semiconductors": 71, "structure_from_the_learned_potential": {"lattice_angstrom": [[-8.027, 0.0, 0.0], [-4.013, -11.351, 0.0], [-1.636, -4.402, 39.558]], "species": ["Ni", "Ni", "Ni", "Ni", "Ni", "Ni", "Ni", "Ni", "Ni", "V", "V", "V", "V", "V", "V", "V", "V", "V", "Ni", "Ni", "Ni", "Ni", "Ni", "Ni", "Ni", "Ni", "Ni", "Ge", "Ni", "Ni", "Ni", "Ni", "Ni", "Ni", "Ni", "Ni", "Ge", "Ge", "Ge", "Ge", "Ge", "Ge", "Ge", "Ni", "Ni", "Ge", "Ge", "Ge", "Ge", "Ge", "Ge", "Ge", "Ge", "Ge", "Ge", "Ge", "Ge", "Ge", "Ge", "Ge", "Ge", "Ge", "Ge", "Ge", "Ge", "Ge", "Ge", "Ge", "Ge", "Ge", "Ge", "Ge", "Ge", "Ge", "Ge", "Ge", "Ge", "Ge", "Ge", "Ge", "Ge", "Ge", "Ge", "Ge", "Ge", "Ge", "Ge", "Ge", "Ge", "Ge", "Ge", "Ge", "Ge", "Ge", "Ge", "Ge", "Ge", "Ge", "Ge", "Ge", "Ge", "Ge", "Ge", "Ge", "Ge", "Ge", "Ge", "Ge", "Ge", "Ge", "Ge", "Ge", "Ge", "Ge", "Ge", "Ge", "Ge", "Ge", "Ge", "Ge", "Ge", "Ge", "Ge", "Ge", "Ge", "Ge", "Ge", "Ge", "Ge", "Ge", "Ge", "Ni", "Ni", "Ge", "Ge", "Ge", "Ge", "Ni", "Ni", "Ni", "Ge", "Ge", "Ge", "Ge", "Ni", "Ni", "Ni", "Ni", "Ni", "Ni", "Ni", "Ni", "Ni", "Ni", "Ni", "V", "V", "V", "V", "V", "V", "V", "V", "V", "Ni", "Ni", "Ni", "Ni", "Ni", "Ni", "Ni", "Ni", "Ni", "Ni", "Ni", "Ni", "Ni", "Ni", "Ni", "Ni", "Ni", "Ni", "V", "V", "V", "V", "V", "V", "V", "V", "V", "Ni", "Ni", "Ni", "Ni", "Ni", "Ni", "Ni", "Ni", "Ni", "Ni", "Ni", "Ni", "Ni", "Ni", "Ni", "Ni", "Ni", "Ni", "V", "V", "V", "V", "V", "V", "V", "V", "V", "Ni", "Ni", "Ni", "Ni", "Ni", "Ni", "Ni", "Ni", "Ni"], "cartesian_positions_angstrom": [[-2.566, -3.45, -15.901], [-2.58, -5.986, -15.86], [-6.59, -4.701, -15.876], [-2.578, -0.909, -15.867], [-10.618, -11.025, -15.844], [-6.61, -7.235, -15.87], [-6.593, -2.198, -15.855], [-10.63, -8.512, -15.83], [-6.609, -9.759, -15.826], [-4.406, -4.689, -14.893], [-4.427, -2.142, -14.865], [-8.393, -3.462, -14.799], [-8.409, -5.986, -14.79], [-4.429, -7.244, -14.824], [-8.42, -0.932, -14.772], [-4.444, -9.799, -14.721], [-8.462, -8.51, -14.749], [-8.453, -11.018, -14.75], [-2.205, -4.675, -13.758], [-2.291, -2.224, -13.792], [-6.294, -5.92, -13.772], [-6.273, -0.937, -13.728], [-10.269, -7.193, -13.715], [-6.324, -8.431, -13.741], [-10.344, -9.818, -13.698], [-6.309, -11.1, -13.673], [-6.196, -3.474, -13.634], [-4.006, -3.402, -12.621], [-4.078, -5.795, -12.703], [-8.136, -2.394, -12.579], [-4.056, -8.394, -12.591], [-8.073, -4.729, -12.49], [-8.089, -7.195, -12.386], [-8.1, -9.78, -12.597], [-12.07, -11.234, -12.342], [-4.132, -0.977, -12.357], [-5.799, -7.028, -11.736], [-5.806, -9.697, -11.868], [-9.927, -8.588, -11.734], [-9.99, -5.834, -11.616], [-1.92, -1.25, -11.698], [-6.238, -1.616, -11.509], [-9.195, -3.505, -10.513], [-3.802, -6.671, -10.416], [-6.839, -3.626, -10.378], [-7.53, -5.866, -10.266], [-4.102, -0.178, -10.056], [-4.759, -4.609, -10.459], [-9.994, -9.93, -9.711], [-6.157, -10.091, -9.526], [0.001, 0.074, -9.893], [-2.006, -2.897, -8.118], [-10.023, -8.376, -7.886], [-3.99, -6.965, -8.144], [-6.099, -2.984, -8.178], [-8.001, -7.006, -8.065], [-4.085, -1.553, -8.016], [-5.998, -8.368, -7.875], [-8.023, -1.474, -7.979], [-10.033, -9.932, -6.02], [-6.02, -9.932, -6.02], [-6.02, -4.257, -6.02], [-2.007, -4.257, -6.02], [-8.027, -5.676, -6.02], [-4.013, -5.676, -6.02], [-8.027, -11.351, -6.02], [-4.013, -11.351, -6.02], [-8.027, -7.095, -4.013], [-4.013, -7.095, -4.013], [-4.013, -1.419, -4.013], [-8.027, -1.419, -4.013], [-6.02, -2.838, -4.013], [-2.007, -2.838, -4.013], [-6.02, -8.514, -4.013], [-10.033, -8.514, -4.013], [-6.02, -4.257, -2.007], [-2.007, -4.257, -2.007], [-6.02, -9.932, -2.007], [-10.033, -9.932, -2.007], [-8.027, -11.351, -2.007], [-4.013, -11.351, -2.007], [-4.013, -5.676, -2.007], [-8.027, -5.676, -2.007], [-4.013, -1.419, 0.0], [-8.027, -1.419, 0.0], [-4.013, -7.095, 0.0], [-8.027, -7.095, 0.0], [-6.02, -8.514, 0.0], [-10.033, -8.514, 0.0], [-2.007, -2.838, 0.0], [-6.02, -2.838, 0.0], [-6.02, -9.932, 2.007], [-10.033, -9.932, 2.007], [-2.007, -4.257, 2.007], [-6.02, -4.257, 2.007], [-4.013, -5.676, 2.007], [-8.027, -5.676, 2.007], [-4.013, -11.351, 2.007], [-8.027, -11.351, 2.007], [-4.013, -7.095, 4.013], [-8.027, -7.095, 4.013], [-8.027, -1.419, 4.013], [-4.013, -1.419, 4.013], [-2.007, -2.838, 4.013], [-6.02, -2.838, 4.013], [-10.033, -8.514, 4.013], [-6.02, -8.514, 4.013], [-2.007, -4.257, 6.02], [-6.02, -4.257, 6.02], [-10.033, -9.932, 6.02], [-6.02, -9.932, 6.02], [-4.013, -11.351, 6.02], [-8.027, -11.351, 6.02], [-8.027, -5.676, 6.02], [-4.013, -5.676, 6.02], [-8.03, -1.51, 7.958], [-8.022, -7.119, 7.986], [-3.998, -1.43, 8.002], [-4.028, -7.113, 7.996], [-10.044, -8.512, 8.017], [-6.021, -8.552, 8.084], [-5.986, -2.888, 8.115], [-2.029, -2.92, 8.126], [-8.053, -0.154, 9.96], [-8.041, -5.653, 9.927], [-3.986, -0.116, 10.068], [-3.992, -5.805, 10.046], [-10.033, -9.863, 10.079], [-5.977, -4.341, 10.188], [-6.044, -9.828, 10.243], [-2.036, -4.223, 10.344], [-8.244, -9.559, 11.582], [-3.872, -9.842, 11.583], [-3.932, -1.988, 11.747], [-7.878, -7.236, 11.801], [-4.178, -7.532, 11.885], [-8.152, -1.723, 11.905], [-1.99, -3.041, 12.48], [-6.03, -9.017, 12.574], [-9.98, -7.902, 12.74], [-6.074, -4.067, 12.746], [-2.012, -0.075, 12.898], [-9.995, -10.439, 12.897], [-2.028, -5.384, 12.907], [-5.95, -1.597, 12.904], [-5.963, -6.499, 12.947], [-7.847, -0.278, 13.891], [-3.883, -4.06, 13.887], [-7.883, -5.357, 13.916], [-3.826, -9.096, 13.955], [-7.845, -2.868, 13.932], [-7.824, -10.36, 13.983], [-3.706, -1.544, 13.991], [-3.75, -6.573, 14.009], [-7.818, -7.901, 14.024], [-5.667, -7.839, 15.057], [-1.673, -4.055, 15.097], [-1.621, -1.556, 15.105], [-5.66, -5.332, 15.104], [-5.656, -2.805, 15.103], [-9.684, -9.116, 15.141], [-5.624, -0.314, 15.138], [-9.658, -6.632, 15.153], [-5.654, -10.306, 15.163], [-7.496, -1.556, 16.106], [-11.514, -10.391, 16.122], [-7.518, -4.075, 16.106], [-3.493, -2.807, 16.121], [-3.505, -7.867, 16.135], [-3.496, -5.322, 16.133], [-3.472, -0.282, 16.144], [-7.5, -6.594, 16.139], [-7.507, -9.108, 16.159], [-9.318, -5.327, 17.242], [-5.306, -4.067, 17.238], [-1.288, -2.806, 17.228], [-9.325, -7.853, 17.258], [-5.305, -6.59, 17.238], [-9.312, -10.381, 17.255], [-5.302, -9.113, 17.254], [-5.297, -1.55, 17.247], [-1.278, -0.29, 17.245], [-7.142, -5.321, 18.301], [-3.127, -4.064, 18.311], [-7.143, -2.809, 18.3], [-7.141, -7.848, 18.32], [-3.135, -6.585, 18.309], [-7.137, -10.386, 18.324], [-11.157, -9.122, 18.318], [-3.123, -1.552, 18.313], [-7.138, -0.293, 18.308], [-4.961, -5.326, 19.377], [-8.974, -4.066, 19.378], [-4.96, -2.809, 19.381], [-4.961, -7.852, 19.382], [-8.978, -6.587, 19.38], [-4.96, -10.382, 19.386], [-8.975, -9.116, 19.384], [-0.946, -1.552, 19.382], [-4.959, -0.29, 19.386], [-2.754, -5.325, 20.471], [-6.768, -4.064, 20.466], [-2.752, -2.81, 20.474], [-10.785, -7.853, 20.47], [-6.771, -6.583, 20.458], [-10.783, -10.383, 20.472], [-6.77, -9.117, 20.464], [-6.767, -1.552, 20.471], [-2.754, -0.294, 20.475], [-8.602, -5.322, 21.538], [-4.586, -4.055, 21.542], [-8.598, -2.81, 21.547], [-8.606, -7.845, 21.524], [-4.583, -6.578, 21.525], [-8.606, -10.38, 21.532], [-4.584, -9.126, 21.529], [-4.59, -1.554, 21.548], [-0.573, -0.306, 21.546], [-6.423, -5.318, 22.598], [-2.407, -4.063, 22.626], [-6.426, -2.807, 22.626], [-6.421, -7.842, 22.57], [-2.401, -6.584, 22.61], [-6.423, -10.384, 22.595], [-10.429, -9.122, 22.608], [-2.415, -1.563, 22.626], [-6.428, -0.299, 22.621]]}, "structure_relaxed_in_r2scan": {"lattice_angstrom": [[-8.027, 0.0, 0.0], [-4.013, -11.351, 0.0], [-1.637, -4.405, 39.579]], "species": ["Ni", "Ni", "Ni", "Ni", "Ni", "Ni", "Ni", "Ni", "Ni", "V", "V", "V", "V", "V", "V", "V", "V", "V", "Ni", "Ni", "Ni", "Ni", "Ni", "Ni", "Ni", "Ni", "Ni", "Ge", "Ni", "Ni", "Ni", "Ni", "Ni", "Ni", "Ni", "Ni", "Ge", "Ge", "Ge", "Ge", "Ge", "Ge", "Ge", "Ni", "Ni", "Ge", "Ge", "Ge", "Ge", "Ge", "Ge", "Ge", "Ge", "Ge", "Ge", "Ge", "Ge", "Ge", "Ge", "Ge", "Ge", "Ge", "Ge", "Ge", "Ge", "Ge", "Ge", "Ge", "Ge", "Ge", "Ge", "Ge", "Ge", "Ge", "Ge", "Ge", "Ge", "Ge", "Ge", "Ge", "Ge", "Ge", "Ge", "Ge", "Ge", "Ge", "Ge", "Ge", "Ge", "Ge", "Ge", "Ge", "Ge", "Ge", "Ge", "Ge", "Ge", "Ge", "Ge", "Ge", "Ge", "Ge", "Ge", "Ge", "Ge", "Ge", "Ge", "Ge", "Ge", "Ge", "Ge", "Ge", "Ge", "Ge", "Ge", "Ge", "Ge", "Ge", "Ge", "Ge", "Ge", "Ge", "Ge", "Ge", "Ge", "Ge", "Ge", "Ge", "Ge", "Ge", "Ge", "Ni", "Ni", "Ge", "Ge", "Ge", "Ge", "Ni", "Ni", "Ni", "Ge", "Ge", "Ge", "Ge", "Ni", "Ni", "Ni", "Ni", "Ni", "Ni", "Ni", "Ni", "Ni", "Ni", "Ni", "V", "V", "V", "V", "V", "V", "V", "V", "V", "Ni", "Ni", "Ni", "Ni", "Ni", "Ni", "Ni", "Ni", "Ni", "Ni", "Ni", "Ni", "Ni", "Ni", "Ni", "Ni", "Ni", "Ni", "V", "V", "V", "V", "V", "V", "V", "V", "V", "Ni", "Ni", "Ni", "Ni", "Ni", "Ni", "Ni", "Ni", "Ni", "Ni", "Ni", "Ni", "Ni", "Ni", "Ni", "Ni", "Ni", "Ni", "V", "V", "V", "V", "V", "V", "V", "V", "V", "Ni", "Ni", "Ni", "Ni", "Ni", "Ni", "Ni", "Ni", "Ni"], "cartesian_positions_angstrom": [[-2.552, -3.448, -15.895], [-2.588, -5.981, -15.852], [-6.582, -4.702, -15.872], [-2.574, -0.915, -15.877], [-10.618, -11.03, -15.835], [-6.614, -7.233, -15.875], [-6.574, -2.2, -15.845], [-10.634, -8.514, -15.815], [-6.6, -9.757, -15.804], [-4.412, -4.667, -14.88], [-4.413, -2.135, -14.859], [-8.378, -3.459, -14.777], [-8.425, -5.993, -14.782], [-4.452, -7.228, -14.814], [-8.431, -0.94, -14.78], [-4.451, -9.806, -14.695], [-8.469, -8.527, -14.745], [-8.471, -11.036, -14.751], [-2.206, -4.681, -13.766], [-2.298, -2.236, -13.79], [-6.312, -5.895, -13.768], [-6.291, -0.951, -13.716], [-10.283, -7.202, -13.729], [-6.344, -8.386, -13.738], [-10.36, -9.838, -13.687], [-6.332, -11.127, -13.692], [-6.193, -3.458, -13.608], [-3.989, -3.399, -12.566], [-4.083, -5.81, -12.711], [-8.154, -2.402, -12.549], [-4.047, -8.38, -12.579], [-8.064, -4.716, -12.473], [-8.094, -7.184, -12.38], [-8.099, -9.792, -12.606], [-12.087, -11.259, -12.346], [-4.145, -0.969, -12.335], [-5.802, -7.036, -11.735], [-5.793, -9.708, -11.928], [-9.916, -8.583, -11.748], [-9.98, -5.837, -11.628], [-1.933, -1.248, -11.697], [-6.225, -1.651, -11.502], [-9.17, -3.521, -10.489], [-3.769, -6.711, -10.438], [-6.812, -3.656, -10.38], [-7.524, -5.89, -10.253], [-4.087, -0.172, -10.04], [-4.76, -4.689, -10.464], [-9.966, -9.911, -9.706], [-6.126, -10.076, -9.561], [0.043, 0.089, -9.882], [-2.006, -2.872, -8.108], [-10.016, -8.368, -7.872], [-3.973, -6.953, -8.144], [-6.118, -2.985, -8.17], [-7.992, -7.014, -8.052], [-4.102, -1.555, -8.014], [-5.976, -8.37, -7.88], [-8.016, -1.456, -7.977], [-10.033, -9.932, -6.02], [-6.02, -9.932, -6.02], [-6.02, -4.257, -6.02], [-2.007, -4.257, -6.02], [-8.027, -5.676, -6.02], [-4.013, -5.676, -6.02], [-8.027, -11.351, -6.02], [-4.013, -11.351, -6.02], [-8.027, -7.095, -4.013], [-4.013, -7.095, -4.013], [-4.013, -1.419, -4.013], [-8.027, -1.419, -4.013], [-6.02, -2.838, -4.013], [-2.007, -2.838, -4.013], [-6.02, -8.514, -4.013], [-10.033, -8.514, -4.013], [-6.02, -4.257, -2.007], [-2.007, -4.257, -2.007], [-6.02, -9.932, -2.007], [-10.033, -9.932, -2.007], [-8.027, -11.351, -2.007], [-4.013, -11.351, -2.007], [-4.013, -5.676, -2.007], [-8.027, -5.676, -2.007], [-4.013, -1.419, 0.0], [-8.027, -1.419, 0.0], [-4.013, -7.095, 0.0], [-8.027, -7.095, 0.0], [-6.02, -8.514, 0.0], [-10.033, -8.514, 0.0], [-2.007, -2.838, 0.0], [-6.02, -2.838, 0.0], [-6.02, -9.932, 2.007], [-10.033, -9.932, 2.007], [-2.007, -4.257, 2.007], [-6.02, -4.257, 2.007], [-4.013, -5.676, 2.007], [-8.027, -5.676, 2.007], [-4.013, -11.351, 2.007], [-8.027, -11.351, 2.007], [-4.013, -7.095, 4.013], [-8.027, -7.095, 4.013], [-8.027, -1.419, 4.013], [-4.013, -1.419, 4.013], [-2.007, -2.838, 4.013], [-6.02, -2.838, 4.013], [-10.033, -8.514, 4.013], [-6.02, -8.514, 4.013], [-2.007, -4.257, 6.02], [-6.02, -4.257, 6.02], [-10.033, -9.932, 6.02], [-6.02, -9.932, 6.02], [-4.013, -11.351, 6.02], [-8.027, -11.351, 6.02], [-8.027, -5.676, 6.02], [-4.013, -5.676, 6.02], [-8.022, -1.504, 7.96], [-8.019, -7.112, 7.988], [-3.998, -1.423, 7.995], [-4.017, -7.114, 7.986], [-10.037, -8.513, 8.012], [-6.012, -8.546, 8.081], [-5.983, -2.879, 8.119], [-2.029, -2.905, 8.107], [-8.085, -0.167, 9.988], [-8.061, -5.641, 9.935], [-3.95, -0.108, 10.07], [-3.986, -5.796, 10.028], [-10.032, -9.935, 10.034], [-5.978, -4.36, 10.177], [-6.021, -9.804, 10.249], [-2.054, -4.193, 10.297], [-8.268, -9.545, 11.568], [-3.837, -9.799, 11.567], [-3.919, -1.957, 11.752], [-7.878, -7.234, 11.798], [-4.184, -7.512, 11.879], [-8.204, -1.73, 11.925], [-2.019, -3.11, 12.452], [-6.032, -9.014, 12.582], [-9.98, -7.871, 12.734], [-6.071, -4.076, 12.742], [-2.038, -0.091, 12.865], [-9.996, -10.424, 12.884], [-2.009, -5.418, 12.91], [-5.971, -1.606, 12.897], [-5.971, -6.509, 12.951], [-7.841, -0.261, 13.892], [-3.873, -4.079, 13.925], [-7.863, -5.377, 13.946], [-3.798, -9.086, 13.955], [-7.834, -2.887, 13.938], [-7.835, -10.366, 13.99], [-3.71, -1.567, 14.004], [-3.752, -6.571, 14.015], [-7.798, -7.913, 14.028], [-5.655, -7.839, 15.065], [-1.677, -4.069, 15.086], [-1.62, -1.559, 15.091], [-5.669, -5.344, 15.101], [-5.659, -2.817, 15.1], [-9.686, -9.122, 15.146], [-5.639, -0.329, 15.108], [-9.66, -6.632, 15.163], [-5.656, -10.303, 15.126], [-7.501, -1.55, 16.09], [-11.528, -10.39, 16.113], [-7.531, -4.075, 16.105], [-3.492, -2.812, 16.125], [-3.504, -7.864, 16.141], [-3.508, -5.318, 16.14], [-3.483, -0.284, 16.138], [-7.505, -6.605, 16.146], [-7.512, -9.117, 16.16], [-9.313, -5.329, 17.254], [-5.306, -4.068, 17.247], [-1.286, -2.808, 17.239], [-9.319, -7.863, 17.276], [-5.301, -6.598, 17.256], [-9.311, -10.387, 17.258], [-5.298, -9.125, 17.265], [-5.298, -1.554, 17.247], [-1.28, -0.304, 17.248], [-7.147, -5.32, 18.313], [-3.129, -4.065, 18.318], [-7.143, -2.808, 18.294], [-7.136, -7.857, 18.32], [-3.131, -6.593, 18.317], [-7.141, -10.394, 18.327], [-11.156, -9.128, 18.325], [-3.126, -1.558, 18.314], [-7.146, -0.298, 18.311], [-4.966, -5.321, 19.382], [-8.98, -4.059, 19.386], [-4.971, -2.809, 19.382], [-4.963, -7.852, 19.391], [-8.98, -6.582, 19.387], [-4.967, -10.385, 19.39], [-8.981, -9.117, 19.388], [-0.954, -1.55, 19.389], [-4.971, -0.295, 19.387], [-2.75, -5.325, 20.49], [-6.768, -4.067, 20.481], [-2.754, -2.815, 20.489], [-10.776, -7.859, 20.489], [-6.762, -6.585, 20.47], [-10.78, -10.394, 20.49], [-6.764, -9.122, 20.476], [-6.767, -1.563, 20.489], [-2.752, -0.303, 20.49], [-8.602, -5.329, 21.559], [-4.59, -4.048, 21.557], [-8.607, -2.813, 21.57], [-8.598, -7.85, 21.537], [-4.579, -6.58, 21.542], [-8.609, -10.38, 21.549], [-4.583, -9.131, 21.544], [-4.594, -1.549, 21.562], [-0.58, -0.307, 21.572], [-6.426, -5.311, 22.599], [-2.415, -4.062, 22.641], [-6.436, -2.807, 22.639], [-6.418, -7.836, 22.58], [-2.4, -6.585, 22.618], [-6.434, -10.385, 22.606], [-10.431, -9.122, 22.622], [-2.426, -1.565, 22.64], [-6.443, -0.298, 22.633]]}}], "notes_on_the_results": {"notes": ["at hole barriers under 0.02 eV the Fermi level is inside r²SCAN's own valence band, whose holes may hold the barrier up", "in all of its cells the two crystals have mixed, so the interface isn't abrupt: the barrier there is that of the mixed layer found, and not of the contact's own crystal and face, and the interface energy includes the heat of that reaction, as far as this thin cell and short search let it go", "the search could add or remove atoms at the chemical potentials given, as if from a reservoir, and the interface energy includes what that gained; had the two crystals been their only source, with pure elements left over, the same cells would give 0.98 J/m², or less if those elements reacted in turn"]}, "run_times": ["structure search with the learned potential PET-MAD, 3 runs (167 to 227 atoms): 696 to 1,423 s each on 16 vCPUs (AMD EPYC).", "r²SCAN relaxation in our DFT code (167 atoms): 242 s on 16 vCPUs (AMD EPYC).", "r²SCAN single point in our DFT code (167 atoms): 544 s on 60 vCPUs (AMD EPYC).", "r²SCAN relaxation in our DFT code (227 atoms): 408 s on 60 vCPUs (Intel Xeon).", "r²SCAN single point in our DFT code (227 atoms): 201 s on 60 vCPUs (AMD EPYC)."]}